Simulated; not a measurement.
{"formula": "Nb2Cr2C3", "space_group": "C2/m", "property": "relaxed structure and formation energy", "method": {"name": "r²SCAN", "program": "dft", "known_error": "On magnetic metals in our tests, it missed measured formation enthalpies by 0.08 eV per atom and volumes by 2% on average. Its competing phases and elements may have used any of our builds. Put on one zero, their energies agreed within 0.13 meV per atom in nine of ten, but about one magnetic run in fifty ended in another state."}, "notes": ["A learned potential took the relaxation's first steps, and DFT finished it. No distortion of lower symmetry was looked for, except any that an order of spins or orbitals brings, so the crystal may be unstable against one.", "The hull is built from a list of measured and predicted phases of these elements, in the same method. Most of those were relaxed by a learned potential and then loosely by DFT, which in a few left the potential's cell as it was.", "In our tests the cohesive energies of 22 transition metals missed by 0.4 eV per atom on average, and a compound carries its elements' errors in proportion.", "The states at the Fermi level are averaged over about 0.1 eV.", "A label such as C1 counts that element's sites, in the structure's order.", "The formation energy is relative to bcc Nb, antiferromagnetic bcc Cr and graphite.", "Our list of phases has no other structure of this formula, so none was compared.", "r²SCAN puts the magnetic metals Cr, Fe and Co too low in energy beside many of their compounds, so one that has been made can seem unstable, most of all where that element is among its competing phases. In our tests, the formation energies of CoSb, Co₂P, Zr₂Co, HfCo₂, FeGe, FeSi and Cr₃Si lay about 0.1 to 0.2 eV per atom above measured ones, but those of Pt's alloys with Cr or Fe (CrPt₃, FePt, FePt₃ and Fe₃Pt) lay about as far below.", "r²SCAN can give a metal moments that are too large, or that the real one lacks, and can choose the wrong order."], "structure": {"cell": {"a": 10.358, "b": 3.085, "c": 5.13, "beta": 108.28}, "sites": [["Nb", "4i", 0.387, 0, 0.1561], ["Cr", "4i", 0.1542, 0, 0.3408], ["C", "2a", 0, 0, 0], ["C", "4i", 0.2456, 0, 0.7432]], "relaxed_in": "r²SCAN", "before_relaxation": {"source": "a calculated one from the Alexandria database", "space_group": "C2/m", "cell": {"a": 10.45, "b": 3.047, "c": 5.196, "beta": 109.62}, "sites": [["Nb", "4i", 0.388, 0, 0.1611], ["Cr", "4i", 0.1558, 0, 0.3381], ["C", "2a", 0, 0, 0], ["C", "4i", 0.2435, 0, 0.7414]]}}, "values": {"formation_energy_eV_per_atom": -0.376, "energy_above_hull_meV_per_atom": 0, "cohesive_energy_eV_per_atom": 6.47, "band_gap_eV": 0.0, "states_at_fermi_level_per_eV_per_atom": 0.3, "unenhanced_sommerfeld_coefficient_mJ_per_K2_per_mol_of_atoms": 0.72, "density_g_per_cm3": 6.95, "volume_Å3_per_atom": 11.12, "magnetic_order": "antiferromagnetic", "kind_of_order_is_decided_in_this_method": true, "net_moment_μB_per_formula_unit": 0.0, "dimensions_of_bonding": 3, "is_polar": false, "nearest_neighbours_Å": {"Cr–C": 1.96, "Nb–C": 2.16}, "neighbours": {"Nb": "5 C (1 at 2.16 and 4 at 2.23 Å), 7 Cr at 2.85 to 3.15 Å and 6 Nb at 3.09 to 3.57 Å", "Cr": "4 C (1 at 1.96 and 3 at 1.98 Å), 2 Cr at 2.64 Å and 7 Nb at 2.85 to 3.15 Å [2 more Cr at 3.09 Å]", "C1": "2 Cr at 1.96 Å (180° apart) and 4 Nb at 2.23 Å", "C2": "3 Cr at 1.98 Å and 3 Nb (1 at 2.16 and 2 at 2.23 Å)"}, "lowest_mixture_of_other_formulas": [{"formula": "Nb6C5", "space_group": "P3_112", "share_of_atoms": 0.524, "formation_energy_eV_per_atom": -0.702, "structure_is_by_analogy": true}, {"formula": "Cr3C2", "space_group": "Pnma", "share_of_atoms": 0.476, "formation_energy_eV_per_atom": -0.004, "structure_is_from": "the Materials Project"}], "energy_above_that_mixture_meV_per_atom": -6}, "notes_on_the_results": {"notes": ["Through its 5 C, Nb shares edges with 5 Nb and 3 Cr, and corners with 2 Nb (Nb–C–Nb 180°) and 7 Cr. Through its 4 C, Cr shares edges with 3 Nb and 2 Cr, and corners with 7 Nb and 3 Cr (Cr–C–Cr 102 to 180°)."]}, "run_times": {"relaxation_and_ground_state": ["The learned potential PET-OMat, first guess at the structure, which DFT may not use (7 atoms): 7 s on 4 vCPUs (AMD EPYC).", "r²SCAN single point, 3 runs (7 atoms): from 10 s (135 k-points, spin-polarised) to 22 s (1,152 k-points, spin-polarised) on 4 vCPUs, summing to 42 s.", "r²SCAN single point, 22 runs (spin-polarised): from 6 s (7 atoms, 560 k-points, light settings) to 18 s (14 atoms, 288 k-points, light settings) on 16 vCPUs (AMD EPYC), summing to 4.2 min.", "r²SCAN relaxation, 6 runs (spin-polarised): from 12 s (7 atoms, 1,152 k-points, 4 steps) to 37 s (14 atoms, 240 k-points, 7 steps) on 16 vCPUs (AMD EPYC), summing to 2.2 min.", "r²SCAN relaxation (7 atoms, 540 k-points, 7 steps): 43 s on 4 vCPUs (Intel Xeon Platinum 8259CL).", "r²SCAN single point with band energies (14 atoms, 576 k-points, bands at 393 k-points, spin-polarised): 29 s on 16 vCPUs (AMD EPYC).", "Together these used 1.9 vCPU-hours."]}}